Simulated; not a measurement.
{"formula": "LaTa7O19", "space_group": "P-6c2", "property": "Seebeck coefficient against doping and temperature", "of": {"carriers": "electrons"}, "method": {"name": "Boltzmann equation at a constant relaxation time, on HSE06's bands with spin–orbit coupling, as our own script fitted them to its levels and r²SCAN's", "program": "The DFT code and BoltzTraP2 26.3.1", "known_error": "In our only tests with gaps over 1 eV in r²SCAN, on three oxides and TiCoSb, whose gaps reach 2.2 eV, it fell short of all 14 measured coefficients, typically by a third."}, "notes": ["BoltzTraP2 interpolated the bands from 60 k-points that symmetry leaves distinct, and misses further points near the edges by about 3 meV.", "Each mass is that of one parabolic band with as many electrons and the same conductivity or Seebeck coefficient.", "The values without an axis are for grains of all orientations side by side.", "While one sign of carrier conducts, the coefficient depends on how the relaxation time changes with energy, and not on its length. The second set of values has scattering in proportion to the density of states, which in doped crystals missed measurements by more, nearly always falling short, and sometimes had the wrong sign.", "The highest power factor is sought among the dopings of 10¹⁷ to 10²¹ per cm³ that give the coefficient the carriers' own sign, and leave the Fermi level within 0.5 eV of the gap.", "Doping only moves the Fermi level in the static crystal's bands, which is crude at 10²¹ per cm³. Phonon drag and polarons are left out, and whether the crystal can be so doped or so heated isn't calculated.", "The remaining notes are on the crystal's structure and ground state.", "In a wide-gap oxide of Ti, V, Nb, Ta, Mo or W, the gap in r²SCAN is typically 0 to 15% below the measured edge of absorption, by our tests.", "With spin–orbit coupling a gap in r²SCAN is usually too narrow, so it needn't be nearer the real one than the gap without."], "caution": "Some of these results are doubtful; see the notes after them.", "values": {"net_doping_per_cm3": [1e+18, 1e+19, 1e+20, 1e+21], "seebeck_coefficient_microvolt_per_K": {"300 K": [-598, -401, -212, -49], "600 K": [-679, -481, -285, -103], "900 K": [-726, -528, -331, -143]}, "seebeck_coefficient_with_scattering_by_density_of_states_microvolt_per_K": {"300 K": [-518, -322, -147, -1], "600 K": [-620, -422, -228, -56], "900 K": [-676, -478, -281, -100]}, "seebeck_coefficient_by_axis_microvolt_per_K": {"a": {"300 K": [-612, -416, -230, -84], "600 K": [-709, -511, -315, -130], "900 K": [-748, -550, -352, -157]}, "c": {"300 K": [-592, -394, -204, -23], "600 K": [-662, -464, -267, -82], "900 K": [-711, -512, -315, -130]}}, "conductivity_over_relaxation_time_1e18_per_ohm_m_s": {"300 K": [0.016, 0.16, 1.6, 9.9], "600 K": [0.011, 0.11, 1.1, 7.8], "900 K": [0.0082, 0.082, 0.8, 6.4]}, "conductivity_over_relaxation_time_by_axis_1e18_per_ohm_m_s": {"a": {"300 K": [0.0072, 0.072, 0.7, 6.3], "600 K": [0.0061, 0.061, 0.6, 5.3], "900 K": [0.0051, 0.05, 0.5, 4.4]}, "c": {"300 K": [0.035, 0.34, 3.3, 17], "600 K": [0.022, 0.22, 2.1, 13], "900 K": [0.015, 0.15, 1.4, 10]}}, "fermi_level_above_the_conduction_band_bottom_eV": {"300 K": [-0.11, -0.05, 0.02, 0.13], "600 K": [-0.29, -0.17, -0.05, 0.1], "900 K": [-0.5, -0.32, -0.14, 0.07]}, "conductivity_mass_in_electron_masses": {"300 K": [1.7, 1.7, 1.8, 2.8], "600 K": [2.5, 2.5, 2.6, 3.6], "900 K": [3.4, 3.4, 3.5, 4.4]}, "seebeck_mass_in_electron_masses": {"300 K": [2.2, 2.3, 2.3, 1.6], "600 K": [2.1, 2.1, 2.1, 1.9], "900 K": [2.0, 2.0, 2.0, 1.9]}, "highest_power_factor_over_relaxation_time_1e10_W_per_m_K2_s": {"300 K": 7.5, "600 K": 11, "900 K": 14}, "doping_at_that_power_factor_per_cm3": {"300 K": 2e+20, "600 K": 3e+20, "900 K": 6e+20}, "seebeck_coefficient_at_that_power_factor_microvolt_per_K": {"300 K": -165, "600 K": -184, "900 K": -187}, "gap_of_these_bands_eV": 4.59}, "structure": {"cell": {"a": 6.243, "c": 20.029}, "sites": [["La", "2a", 0, 0, 0], ["Ta", "2c", "1/3", "2/3", 0], ["Ta", "12l", 0.0265, 0.3351, 0.1563], ["O", "4g", 0, 0, 0.1327], ["O", "4h", "1/3", "2/3", 0.1681], ["O", "6k", 0.0425, 0.2905, 0.25], ["O", "12l", 0.0977, 0.3888, 0.0575], ["O", "12l", 0.4206, 0.0877, 0.6538]], "relaxed_in": "r²SCAN", "starting_structure": "a calculated one from the Materials Project"}, "ground_state": {"method": "r²SCAN", "program": "dft", "energy_above_hull_meV_per_atom": 0, "magnetic_order": "none"}, "notes_on_the_results": {"notes": ["The bands are r²SCAN's, corrected by a fit to HSE06's own levels at 33 k-points. Near the edges the fit misses a point that is left out of it by about 4 meV, on average.", "The bands have a gap of 4.59 eV, against a gap of 3.57 eV in r²SCAN with spin–orbit coupling. HSE06 places f bands only roughly, so these results would be unreliable if the narrow f bands of La lay near a band edge, which this calculation doesn't tell.", "Within 0.3 eV of their bottom, the conduction bands have minima at K (2 valleys, in one spin–orbit branch), at M (3 valleys, in one spin–orbit branch, 0.07 eV higher), at L (3 valleys, 0.16 eV higher) and at K (2 valleys, in one spin–orbit branch, 0.18 eV higher). Near the valence band's top the fit misses one of HSE06's own levels by 25 meV. Valleys with a barrier of under 15 meV between them count as one. Where the coupling parts the spins, a valley that is named for a point may lie beside it.", "In so long a cell, one of the valleys that are listed at M and L may be only another's fold along c.", "The remaining notes are on the crystal's structure and ground state.", "The ground state's band edges weren't searched for again with spin–orbit coupling, so its gap with that may be too wide."]}, "run_times": {"this_property": ["r²SCAN+SOC single point with band energies, 6 runs (54 atoms, 32 k-points): from 57 s (bands at 4 k-points) to 3.4 min (bands at 30 k-points) on 16 vCPUs, summing to 11 min.", "Gaussian-process model of a hybrid's correction to the bands, 3 runs: 1 to 2 s each on 4 vCPUs (Intel Xeon), summing to 5 s.", "HSE06+SOC single point with band energies, 5 runs (54 atoms, 9 k-points, bands at 6 k-points, light settings): 34 to 55 min each on 8 vCPUs (AMD EPYC), summing to 3.6 h.", "BoltzTraP2, band interpolation and Boltzmann transport (54 atoms, 80 bands, 60 irreducible k-points): 9 s on 4 vCPUs (Intel Xeon).", "BoltzTraP2, band interpolation and search for valleys (54 atoms, 80 bands, 60 irreducible k-points): 2 s on 4 vCPUs (Intel Xeon).", "Together these used 32 vCPU-hours."]}}